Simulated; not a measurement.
{"material": "HfAl₃ on Ge(001)", "family": "metallic compounds on silicon and germanium", "design": {"semiconductor": "Ge", "face": "(001)", "contact": "HfAl3"}, "name": "HfAl₃ on Ge(001)", "semiconductor": "Ge", "semiconductor_face": "(001)", "contact": "HfAl3", "contact_structure": "D0₂₃", "contact_space_group": "I4/mmm", "spin": "none, so any magnetic order is left out", "terminating_element": null, "segregated_element": null, "method": "Periodic cells of alternating semiconductor and contact, each with two interfaces and its own orientation of the contact, which takes the strain. The learned potential PET-MAD chose each cell's endings and arrangement. Our DFT code then relaxed all but the semiconductor's middle in r²SCAN (PAW, 480 eV). A barrier joins r²SCAN's Fermi level to the bulk's HSE06 band edges through the electrostatic potential in that middle, with spin–orbit coupling in the valence edge. It and the interface energy are means of the cell's two interfaces. The interface energy is against the bulk semiconductor and the strained contact, whose strain energy is the learned potential's, at the chemical potentials given, which are in the middle of any range that is left free, and against the pure element for any added atoms. That with no reservoir has each cell at the potentials that favour it least, of those that the two crystals allow. A relaxation has settled once its forces are under 0.12 eV/Å and the next step promises under 0.03 eV, or once they are under 0.35 eV/Å and two steps have gained under 0.03 eV.", "check_against_measurements": {"summary": "This method failed its comparison with measurements on such contacts. Against published barriers of 12 compound contacts on Si and Ge, half of them sputtered nitrides and most with one reading, it was 0.30 eV off (root mean square). The difference between two contacts was 0.36 eV off, which is worse than the 0.26 eV of predicting none, and had the right sign in only 7 of 18 pairs that differ by 0.2 eV or more. Three of the nitrides, including the worst miss, had an amorphous layer at the interface, which the calculation lacks, but it fails without them too. SiGe and interface energies are unchecked. So these values are this method's, and aren't known to be a real contact's.", "properties": {}}, "known_limit": "In the comparison with measurements, six of the seven contacts on Ge whose electron barriers were calculated under 0.35 eV measure 0.49 to 0.60 eV. So a low calculated electron barrier on Ge, or a high one for holes, is probably not a real contact's.", "notes": ["every interface is clean and at 0 K; the search lets the outer 3 to 4 Å of each crystal mix, which for a reactive metal can take up most or all of the contact, as that may be only 11 Å thick", "the search is short and can miss the lowest arrangement, and the barriers have no image lowering or band bending", "the k-mesh is shifted to leave out the zone's centre, so states at a band's very edge aren't sampled; a negative barrier means that the Fermi level lies in the band, and its size is rough", "VASP supplied the band edges' small steps from the k-mesh to the true extrema, and the spin–orbit shift"], "electron_barrier_eV": 0.5, "hole_barrier_eV": 0.15, "hse06_band_gap_eV": 0.65, "interface_energy_J_per_m2": 1.04, "interface_energy_with_no_reservoir_J_per_m2": 1.24, "values_are": "means over the cells", "cells_without_a_result": 0, "barrier_standard_error_eV": 0.1, "barrier_standard_error_is": "from the 0.14 eV by which such a contact's cells usually scatter", "chemical_potentials_against_the_elements_eV": {"Ge": 0.0, "Hf": -0.88, "Al": -0.29}, "cells": [{"contact_face": "(001)", "contact_strains_percent": [1.0, 0.9], "area_angstrom2": 64.4, "formula": "Al56Ge64Hf16", "electron_barrier_eV": 0.43, "hole_barrier_eV": 0.22, "interface_energy_J_per_m2": 0.89, "k_mesh": [4, 4, 1], "largest_force_eV_per_angstrom": 0.046, "relaxation_settled": true, "thickest_mixed_layer_angstrom": 0.0, "contact_atoms": 72, "contact_atoms_over_3.6_angstrom_from_the_semiconductors": 56, "structure_from_the_learned_potential": {"lattice_angstrom": [[8.027, 0.0, 0.0], [0.0, 8.027, 0.0], [1.985, 4.001, 42.054]], "species": ["Al", "Al", "Al", "Al", "Hf", "Hf", "Hf", "Hf", "Al", "Al", "Al", "Al", "Al", "Al", "Al", "Al", "Ge", "Ge", "Ge", "Ge", "Ge", "Ge", "Ge", "Ge", "Ge", "Ge", "Ge", "Ge", "Ge", "Ge", "Ge", "Ge", "Ge", "Ge", "Ge", "Ge", "Ge", "Ge", "Ge", "Ge", "Ge", "Ge", "Ge", "Ge", "Ge", "Ge", "Ge", "Ge", "Ge", "Ge", "Ge", "Ge", "Ge", "Ge", "Ge", "Ge", "Ge", "Ge", "Ge", "Ge", "Ge", "Ge", "Ge", "Ge", "Ge", "Ge", "Ge", "Ge", "Ge", "Ge", "Ge", "Ge", "Ge", "Ge", "Ge", "Ge", "Ge", "Ge", "Ge", "Ge", "Al", "Al", "Al", "Al", "Al", "Al", "Al", "Al", "Hf", "Hf", "Hf", "Hf", "Al", "Al", "Al", "Al", "Al", "Al", "Al", "Al", "Al", "Al", "Al", "Al", "Al", "Al", "Al", "Al", "Hf", "Hf", "Hf", "Hf", "Al", "Al", "Al", "Al", "Al", "Al", "Al", "Al", "Hf", "Hf", "Hf", "Hf", "Al", "Al", "Al", "Al", "Al", "Al", "Al", "Al", "Al", "Al", "Al", "Al"], "cartesian_positions_angstrom": [[2.022, 2.021, -14.007], [2.022, 6.035, -14.007], [6.035, 6.035, -14.007], [6.035, 2.021, -14.007], [4.029, 4.028, -13.859], [8.042, 8.041, -13.86], [4.029, 8.041, -13.859], [8.042, 4.028, -13.86], [6.034, 8.041, -11.908], [6.034, 4.028, -11.908], [2.021, 4.028, -11.908], [2.021, 8.041, -11.908], [8.035, 2.021, -11.714], [4.022, 2.021, -11.714], [4.022, 6.034, -11.714], [8.035, 6.034, -11.714], [2.013, 2.014, -10.057], [2.013, 6.028, -10.057], [6.026, 6.028, -10.057], [6.026, 2.014, -10.056], [2.015, 8.034, -8.55], [2.015, 4.021, -8.549], [6.028, 4.021, -8.549], [6.028, 8.034, -8.549], [8.034, 8.03, -7.112], [4.02, 4.017, -7.112], [8.033, 4.017, -7.112], [4.02, 8.03, -7.111], [4.015, 6.023, -5.687], [4.015, 2.01, -5.687], [0.001, 6.023, -5.687], [0.001, 2.01, -5.687], [6.02, 2.007, -4.257], [6.02, 6.02, -4.257], [2.007, 2.007, -4.257], [2.007, 6.02, -4.257], [6.02, 4.013, -2.838], [6.02, 8.027, -2.838], [2.007, 4.013, -2.838], [2.007, 8.027, -2.838], [0.0, 0.0, -1.419], [0.0, 4.013, -1.419], [4.013, 0.0, -1.419], [4.013, 4.013, -1.419], [0.0, 2.007, 0.0], [0.0, 6.02, 0.0], [4.013, 2.007, 0.0], [4.013, 6.02, 0.0], [2.007, 6.02, 1.419], [2.007, 2.007, 1.419], [6.02, 6.02, 1.419], [6.02, 2.007, 1.419], [2.007, 8.027, 2.838], [2.007, 4.013, 2.838], [6.02, 8.027, 2.838], [6.02, 4.013, 2.838], [4.013, 4.013, 4.257], [4.013, 0.0, 4.257], [8.027, 4.013, 4.257], [8.027, 0.0, 4.257], [4.009, 6.02, 5.684], [4.009, 2.006, 5.684], [8.022, 6.02, 5.683], [8.022, 2.006, 5.683], [2.001, 6.016, 7.113], [6.015, 6.015, 7.113], [6.015, 2.002, 7.113], [2.001, 2.002, 7.113], [6.014, 8.021, 8.536], [6.014, 4.008, 8.537], [2.001, 4.008, 8.537], [2.001, 8.021, 8.537], [8.02, 4.007, 9.973], [4.007, 4.007, 9.974], [8.02, 8.02, 9.973], [4.007, 8.02, 9.974], [8.017, 2.0, 11.48], [4.004, 2.0, 11.48], [4.004, 6.014, 11.48], [8.017, 6.014, 11.48], [6.009, 2.005, 13.138], [1.996, 2.005, 13.138], [6.009, 6.019, 13.138], [1.996, 6.019, 13.138], [4.006, 4.014, 13.338], [8.019, 4.014, 13.339], [8.019, 8.027, 13.339], [4.006, 8.027, 13.339], [6.014, 4.014, 15.288], [2.001, 4.014, 15.288], [6.014, 8.027, 15.288], [2.001, 8.027, 15.288], [4.007, 2.006, 15.438], [8.02, 2.006, 15.438], [8.02, 6.019, 15.438], [4.007, 6.019, 15.438], [8.017, 4.015, 17.509], [8.017, 0.001, 17.509], [4.003, 4.015, 17.509], [4.003, 0.001, 17.509], [6.01, 2.006, 17.502], [6.01, 6.02, 17.502], [1.997, 2.006, 17.502], [1.997, 6.02, 17.502], [6.011, 4.015, 19.614], [6.011, 8.028, 19.614], [1.998, 4.015, 19.614], [1.998, 8.028, 19.614], [-0.008, 2.008, 19.734], [-0.008, 6.021, 19.734], [4.005, 2.008, 19.734], [4.005, 6.021, 19.734], [4.003, 4.014, 21.741], [4.003, 8.027, 21.741], [8.017, 4.014, 21.741], [8.017, 8.027, 21.741], [6.012, 6.02, 21.742], [6.012, 2.007, 21.742], [1.998, 6.02, 21.742], [1.998, 2.007, 21.742], [4.009, 6.02, 23.747], [4.009, 2.007, 23.747], [-0.004, 6.02, 23.747], [-0.004, 2.007, 23.747], [6.015, 4.014, 23.87], [6.015, 8.027, 23.87], [2.002, 4.014, 23.87], [2.002, 8.027, 23.87], [6.012, 6.023, 25.978], [6.012, 2.01, 25.978], [1.999, 6.023, 25.978], [1.999, 2.01, 25.978], [4.006, 4.014, 25.972], [4.006, 8.028, 25.972], [8.019, 4.014, 25.972], [8.019, 8.028, 25.972]]}, "structure_relaxed_in_r2scan": {"lattice_angstrom": [[8.027, 0.0, 0.0], [0.0, 8.027, 0.0], [1.985, 4.001, 42.108]], "species": ["Al", "Al", "Al", "Al", "Hf", "Hf", "Hf", "Hf", "Al", "Al", "Al", "Al", "Al", "Al", "Al", "Al", "Ge", "Ge", "Ge", "Ge", "Ge", "Ge", "Ge", "Ge", "Ge", "Ge", "Ge", "Ge", "Ge", "Ge", "Ge", "Ge", "Ge", "Ge", "Ge", "Ge", "Ge", "Ge", "Ge", "Ge", "Ge", "Ge", "Ge", "Ge", "Ge", "Ge", "Ge", "Ge", "Ge", "Ge", "Ge", "Ge", "Ge", "Ge", "Ge", "Ge", "Ge", "Ge", "Ge", "Ge", "Ge", "Ge", "Ge", "Ge", "Ge", "Ge", "Ge", "Ge", "Ge", "Ge", "Ge", "Ge", "Ge", "Ge", "Ge", "Ge", "Ge", "Ge", "Ge", "Ge", "Al", "Al", "Al", "Al", "Al", "Al", "Al", "Al", "Hf", "Hf", "Hf", "Hf", "Al", "Al", "Al", "Al", "Al", "Al", "Al", "Al", "Al", "Al", "Al", "Al", "Al", "Al", "Al", "Al", "Hf", "Hf", "Hf", "Hf", "Al", "Al", "Al", "Al", "Al", "Al", "Al", "Al", "Hf", "Hf", "Hf", "Hf", "Al", "Al", "Al", "Al", "Al", "Al", "Al", "Al", "Al", "Al", "Al", "Al"], "cartesian_positions_angstrom": [[2.018, 2.018, -14.042], [2.018, 6.032, -14.042], [6.031, 6.032, -14.042], [6.031, 2.018, -14.042], [4.024, 4.025, -13.893], [8.037, 8.038, -13.893], [4.024, 8.038, -13.893], [8.037, 4.025, -13.893], [6.031, 8.037, -11.921], [6.031, 4.024, -11.921], [2.017, 4.024, -11.921], [2.017, 8.037, -11.921], [8.036, 2.017, -11.747], [4.023, 2.017, -11.747], [4.023, 6.03, -11.747], [8.036, 6.03, -11.747], [2.015, 2.014, -10.067], [2.015, 6.027, -10.067], [6.028, 6.027, -10.067], [6.028, 2.014, -10.067], [2.012, 8.033, -8.535], [2.012, 4.019, -8.535], [6.025, 4.019, -8.535], [6.025, 8.033, -8.535], [8.031, 8.029, -7.091], [4.018, 4.016, -7.091], [8.031, 4.016, -7.091], [4.018, 8.029, -7.091], [4.014, 6.022, -5.68], [4.014, 2.009, -5.68], [0.001, 6.022, -5.68], [0.001, 2.009, -5.68], [6.02, 2.007, -4.257], [6.02, 6.02, -4.257], [2.007, 2.007, -4.257], [2.007, 6.02, -4.257], [6.02, 4.013, -2.838], [6.02, 8.027, -2.838], [2.007, 4.013, -2.838], [2.007, 8.027, -2.838], [0.0, 0.0, -1.419], [0.0, 4.013, -1.419], [4.013, 0.0, -1.419], [4.013, 4.013, -1.419], [0.0, 2.007, 0.0], [0.0, 6.02, 0.0], [4.013, 2.007, 0.0], [4.013, 6.02, 0.0], [2.007, 6.02, 1.419], [2.007, 2.007, 1.419], [6.02, 6.02, 1.419], [6.02, 2.007, 1.419], [2.007, 8.027, 2.838], [2.007, 4.013, 2.838], [6.02, 8.027, 2.838], [6.02, 4.013, 2.838], [4.013, 4.013, 4.257], [4.013, 0.0, 4.257], [8.027, 4.013, 4.257], [8.027, 0.0, 4.257], [4.01, 6.02, 5.68], [4.01, 2.006, 5.68], [8.024, 6.02, 5.68], [8.024, 2.006, 5.68], [2.003, 6.018, 7.101], [6.016, 6.018, 7.101], [6.016, 2.005, 7.101], [2.003, 2.005, 7.101], [6.014, 8.024, 8.512], [6.014, 4.011, 8.512], [2.001, 4.011, 8.512], [2.001, 8.024, 8.512], [8.02, 4.01, 9.955], [4.007, 4.01, 9.955], [8.02, 8.024, 9.955], [4.007, 8.024, 9.955], [8.018, 2.004, 11.484], [4.005, 2.004, 11.484], [4.005, 6.017, 11.484], [8.018, 6.017, 11.484], [6.01, 2.005, 13.162], [1.997, 2.005, 13.162], [6.01, 6.019, 13.162], [1.997, 6.019, 13.162], [4.004, 4.012, 13.336], [8.017, 4.012, 13.336], [8.017, 8.025, 13.336], [4.004, 8.025, 13.336], [6.01, 4.012, 15.305], [1.996, 4.012, 15.305], [6.01, 8.026, 15.305], [1.996, 8.026, 15.305], [4.003, 2.006, 15.456], [8.017, 2.006, 15.456], [8.017, 6.019, 15.456], [4.003, 6.019, 15.456], [8.017, 4.013, 17.512], [8.017, -0.0, 17.512], [4.003, 4.013, 17.512], [4.003, -0.0, 17.512], [6.01, 2.006, 17.509], [6.01, 6.019, 17.509], [1.997, 2.006, 17.509], [1.997, 6.019, 17.509], [6.01, 4.013, 19.623], [6.01, 8.026, 19.623], [1.996, 4.013, 19.623], [1.996, 8.026, 19.623], [-0.01, 2.006, 19.743], [-0.01, 6.02, 19.743], [4.003, 2.006, 19.743], [4.003, 6.02, 19.743], [4.002, 4.013, 21.757], [4.002, 8.026, 21.757], [8.016, 4.013, 21.757], [8.016, 8.026, 21.757], [6.009, 6.02, 21.756], [6.009, 2.006, 21.756], [1.996, 6.02, 21.756], [1.996, 2.006, 21.756], [4.002, 6.02, 23.772], [4.002, 2.006, 23.772], [-0.011, 6.02, 23.772], [-0.011, 2.006, 23.772], [6.009, 4.013, 23.889], [6.009, 8.026, 23.889], [1.996, 4.013, 23.889], [1.996, 8.026, 23.889], [6.009, 6.02, 26.008], [6.009, 2.006, 26.008], [1.996, 6.02, 26.008], [1.996, 2.006, 26.008], [4.003, 4.013, 26.004], [4.003, 8.026, 26.004], [8.016, 4.013, 26.004], [8.016, 8.026, 26.004]]}}, {"contact_face": "(001)", "contact_strains_percent": [1.0, 0.9], "area_angstrom2": 80.5, "formula": "Al59Ge84Hf21", "electron_barrier_eV": 0.58, "hole_barrier_eV": 0.07, "interface_energy_J_per_m2": 1.19, "depth_of_the_deepest_atom_whose_bonding_differs_from_the_bulks_angstrom": 4.2, "k_mesh": [4, 4, 1], "largest_force_eV_per_angstrom": 0.073, "relaxation_settled": true, "thickest_mixed_layer_angstrom": 0.5, "contact_atoms": 80, "contact_atoms_over_3.6_angstrom_from_the_semiconductors": 56, "structure_from_the_learned_potential": {"lattice_angstrom": [[4.013, 8.027, 0.0], [-8.027, 4.013, 0.0], [1.31, 4.029, 41.004]], "species": ["Al", "Al", "Al", "Al", "Al", "Hf", "Hf", "Hf", "Hf", "Hf", "Al", "Al", "Ge", "Al", "Al", "Al", "Al", "Al", "Al", "Al", "Ge", "Ge", "Ge", "Ge", "Ge", "Ge", "Ge", "Ge", "Ge", "Ge", "Ge", "Ge", "Ge", "Ge", "Ge", "Ge", "Ge", "Ge", "Ge", "Ge", "Ge", "Ge", "Ge", "Ge", "Ge", "Ge", "Ge", "Ge", "Ge", "Ge", "Ge", "Ge", "Ge", "Ge", "Ge", "Ge", "Ge", "Ge", "Ge", "Ge", "Ge", "Ge", "Ge", "Ge", "Ge", "Ge", "Ge", "Ge", "Ge", "Ge", "Ge", "Ge", "Ge", "Ge", "Ge", "Ge", "Ge", "Ge", "Ge", "Ge", "Ge", "Ge", "Ge", "Ge", "Ge", "Ge", "Ge", "Ge", "Ge", "Ge", "Ge", "Ge", "Ge", "Ge", "Ge", "Hf", "Ge", "Ge", "Ge", "Ge", "Ge", "Ge", "Ge", "Ge", "Hf", "Hf", "Hf", "Hf", "Hf", "Al", "Al", "Al", "Al", "Al", "Al", "Al", "Al", "Al", "Al", "Al", "Al", "Al", "Al", "Al", "Al", "Al", "Al", "Al", "Al", "Hf", "Hf", "Hf", "Hf", "Hf", "Al", "Al", "Al", "Al", "Al", "Al", "Al", "Al", "Al", "Al", "Hf", "Hf", "Hf", "Hf", "Hf", "Al", "Al", "Al", "Al", "Al", "Al", "Al", "Al", "Al", "Al", "Al", "Al", "Al", "Al", "Al"], "cartesian_positions_angstrom": [[-5.822, 3.342, -15.808], [-5.03, 8.979, -15.712], [-2.651, 5.754, -15.684], [-0.23, 2.528, -15.68], [0.563, 8.148, -15.652], [0.18, 5.309, -15.649], [-5.462, 6.164, -15.606], [3.378, 7.762, -15.616], [-3.008, 2.952, -15.583], [-2.222, 8.571, -15.579], [-3.857, 7.424, -13.594], [-1.046, 6.854, -13.61], [-6.982, 4.842, -13.589], [-0.631, 9.86, -13.584], [-3.425, 10.247, -13.588], [1.377, 3.793, -13.571], [-1.392, 4.106, -13.549], [1.747, 6.533, -13.557], [-1.834, 1.298, -13.55], [-4.241, 4.634, -13.457], [-0.022, 2.371, -11.755], [-4.036, 9.261, -11.364], [-3.95, 6.34, -11.302], [0.036, 6.873, -11.289], [-0.004, 9.377, -11.22], [-6.102, 6.102, -10.07], [-1.93, 2.016, -10.059], [2.035, 6.024, -10.02], [-2.057, 9.882, -9.921], [-1.938, 6.117, -9.903], [-6.042, 4.013, -8.67], [-1.997, 4.023, -8.6], [2.147, 8.044, -8.562], [1.917, 4.033, -8.534], [-2.017, 8.018, -8.362], [-4.034, 4.02, -7.195], [-7.951, 4.015, -7.102], [0.085, 8.034, -7.108], [-0.05, 4.02, -7.091], [-4.086, 8.023, -7.073], [0.01, 10.054, -5.704], [-4.029, 5.998, -5.692], [-4.014, 10.038, -5.671], [0.004, 2.008, -5.677], [0.008, 6.032, -5.676], [2.007, 6.02, -4.257], [-2.007, 2.007, -4.257], [-2.007, 6.02, -4.257], [-2.007, 10.033, -4.257], [-6.02, 6.02, -4.257], [2.007, 8.027, -2.838], [-2.007, 4.013, -2.838], [-2.007, 8.027, -2.838], [-6.02, 4.013, -2.838], [-6.02, 8.027, -2.838], [-4.013, 8.027, -1.419], [0.0, 0.0, -1.419], [0.0, 4.013, -1.419], [0.0, 8.027, -1.419], [-4.013, 4.013, -1.419], [-4.013, 10.033, 0.0], [0.0, 2.007, 0.0], [0.0, 6.02, 0.0], [0.0, 10.033, 0.0], [-4.013, 6.02, 0.0], [-2.007, 6.02, 1.419], [-2.007, 10.033, 1.419], [-6.02, 6.02, 1.419], [2.007, 6.02, 1.419], [-2.007, 2.007, 1.419], [-2.007, 8.027, 2.838], [-6.02, 4.013, 2.838], [-6.02, 8.027, 2.838], [2.007, 8.027, 2.838], [-2.007, 4.013, 2.838], [0.0, 4.013, 4.257], [0.0, 8.027, 4.257], [-4.013, 4.013, 4.257], [-4.013, 8.027, 4.257], [0.0, 0.0, 4.257], [-0.054, 6.034, 5.675], [0.076, 10.044, 5.669], [-3.992, 6.019, 5.721], [-4.048, 10.02, 5.649], [0.031, 1.992, 5.732], [-1.995, 10.006, 6.968], [1.966, 6.017, 7.053], [-1.975, 1.98, 7.19], [-2.022, 5.973, 7.212], [-5.972, 5.99, 7.191], [1.237, 4.14, 8.443], [-1.813, 8.124, 8.489], [-6.057, 3.786, 8.565], [1.998, 7.935, 8.58], [-2.034, 3.942, 8.788], [-6.088, 6.034, 10.117], [3.922, 7.869, 10.143], [0.068, 8.021, 10.181], [-4.138, 3.324, 10.186], [-0.41, 5.356, 10.456], [-3.069, 8.514, 10.546], [-0.756, 2.407, 10.6], [2.329, 4.76, 10.606], [-3.412, 5.895, 10.625], [-2.596, 1.389, 12.381], [-4.15, 10.192, 12.421], [-1.678, 6.933, 12.475], [0.654, 3.79, 12.564], [-4.882, 4.527, 12.589], [0.334, 0.962, 12.587], [-1.379, 9.775, 12.606], [-4.576, 7.309, 12.695], [1.127, 6.596, 12.72], [-2.124, 4.161, 12.796], [2.698, 7.805, 14.673], [-2.931, 8.566, 14.686], [-0.121, 8.194, 14.685], [-6.562, 3.352, 14.7], [-0.922, 2.517, 14.715], [-3.736, 2.929, 14.718], [2.307, 4.971, 14.719], [-6.142, 6.161, 14.74], [-0.513, 5.376, 14.741], [-3.329, 5.78, 14.749], [-1.718, 6.971, 16.831], [-4.128, 10.184, 16.811], [-2.528, 1.351, 16.825], [-4.937, 4.563, 16.834], [0.687, 3.758, 16.835], [-4.522, 7.383, 16.942], [1.092, 6.577, 16.928], [-1.321, 9.773, 16.928], [0.274, 0.942, 16.935], [-2.122, 4.156, 16.948], [-0.117, 8.173, 18.945], [-6.536, 3.357, 18.945], [-0.918, 2.554, 18.948], [-3.329, 5.765, 18.95], [2.291, 4.961, 18.946], [-0.518, 5.366, 18.947], [-2.925, 8.577, 18.949], [2.693, 7.77, 18.946], [-3.73, 2.955, 18.949], [-6.135, 6.168, 18.948], [1.091, 6.564, 20.944], [-1.317, 9.78, 20.954], [0.293, 0.949, 20.951], [-2.122, 4.162, 20.954], [-4.526, 7.369, 20.96], [-1.718, 6.97, 21.081], [-4.127, 10.181, 21.074], [-2.521, 1.35, 21.083], [-4.929, 4.56, 21.085], [0.687, 3.759, 21.079], [-0.524, 5.362, 23.188], [-2.916, 8.588, 23.183], [2.693, 7.761, 23.171], [-3.725, 2.959, 23.194], [-6.144, 6.161, 23.183], [-0.121, 8.164, 23.179], [-6.533, 3.358, 23.195], [-0.922, 2.556, 23.178], [-3.309, 5.754, 23.193], [2.279, 4.974, 23.178]]}, "structure_relaxed_in_r2scan": {"lattice_angstrom": [[4.013, 8.027, 0.0], [-8.027, 4.013, 0.0], [1.281, 4.047, 40.99]], "species": ["Al", "Al", "Al", "Al", "Al", "Hf", "Hf", "Hf", "Hf", "Hf", "Al", "Al", "Ge", "Al", "Al", "Al", "Al", "Al", "Al", "Al", "Ge", "Ge", "Ge", "Ge", "Ge", "Ge", "Ge", "Ge", "Ge", "Ge", "Ge", "Ge", "Ge", "Ge", "Ge", "Ge", "Ge", "Ge", "Ge", "Ge", "Ge", "Ge", "Ge", "Ge", "Ge", "Ge", "Ge", "Ge", "Ge", "Ge", "Ge", "Ge", "Ge", "Ge", "Ge", "Ge", "Ge", "Ge", "Ge", "Ge", "Ge", "Ge", "Ge", "Ge", "Ge", "Ge", "Ge", "Ge", "Ge", "Ge", "Ge", "Ge", "Ge", "Ge", "Ge", "Ge", "Ge", "Ge", "Ge", "Ge", "Ge", "Ge", "Ge", "Ge", "Ge", "Ge", "Ge", "Ge", "Ge", "Ge", "Ge", "Ge", "Ge", "Ge", "Ge", "Hf", "Ge", "Ge", "Ge", "Ge", "Ge", "Ge", "Ge", "Ge", "Hf", "Hf", "Hf", "Hf", "Hf", "Al", "Al", "Al", "Al", "Al", "Al", "Al", "Al", "Al", "Al", "Al", "Al", "Al", "Al", "Al", "Al", "Al", "Al", "Al", "Al", "Hf", "Hf", "Hf", "Hf", "Hf", "Al", "Al", "Al", "Al", "Al", "Al", "Al", "Al", "Al", "Al", "Hf", "Hf", "Hf", "Hf", "Hf", "Al", "Al", "Al", "Al", "Al", "Al", "Al", "Al", "Al", "Al", "Al", "Al", "Al", "Al", "Al"], "cartesian_positions_angstrom": [[-5.791, 3.322, -15.821], [-5.015, 8.961, -15.712], [-2.62, 5.735, -15.656], [-0.212, 2.522, -15.707], [0.618, 8.129, -15.631], [0.206, 5.308, -15.682], [-5.446, 6.139, -15.609], [3.432, 7.742, -15.652], [-2.992, 2.931, -15.578], [-2.191, 8.553, -15.562], [-3.848, 7.412, -13.58], [-0.985, 6.829, -13.588], [-6.956, 4.82, -13.591], [-0.582, 9.836, -13.54], [-3.404, 10.212, -13.569], [1.379, 3.809, -13.585], [-1.365, 4.108, -13.557], [1.788, 6.515, -13.589], [-1.772, 1.247, -13.57], [-4.207, 4.636, -13.461], [-0.053, 2.387, -11.752], [-4.012, 9.278, -11.309], [-3.974, 6.409, -11.258], [-0.022, 6.832, -11.244], [-0.053, 9.348, -11.17], [-6.124, 6.099, -10.061], [-1.976, 2.029, -10.053], [2.006, 6.013, -10.004], [-2.056, 9.9, -9.852], [-1.971, 6.126, -9.851], [-6.053, 4.027, -8.633], [-2.025, 4.025, -8.576], [2.129, 8.046, -8.568], [1.901, 4.03, -8.525], [-2.035, 8.017, -8.326], [-4.043, 4.025, -7.168], [-7.975, 4.023, -7.095], [0.076, 8.028, -7.104], [-0.062, 4.019, -7.084], [-4.103, 8.027, -7.058], [0.008, 10.047, -5.701], [-4.032, 6.003, -5.682], [-4.019, 10.045, -5.669], [-0.001, 2.013, -5.673], [0.009, 6.029, -5.674], [2.007, 6.02, -4.257], [-2.007, 2.007, -4.257], [-2.007, 6.02, -4.257], [-2.007, 10.033, -4.257], [-6.02, 6.02, -4.257], [2.007, 8.027, -2.838], [-2.007, 4.013, -2.838], [-2.007, 8.027, -2.838], [-6.02, 4.013, -2.838], [-6.02, 8.027, -2.838], [-4.013, 8.027, -1.419], [0.0, 0.0, -1.419], [0.0, 4.013, -1.419], [0.0, 8.027, -1.419], [-4.013, 4.013, -1.419], [-4.013, 10.033, 0.0], [0.0, 2.007, 0.0], [0.0, 6.02, 0.0], [0.0, 10.033, 0.0], [-4.013, 6.02, 0.0], [-2.007, 6.02, 1.419], [-2.007, 10.033, 1.419], [-6.02, 6.02, 1.419], [2.007, 6.02, 1.419], [-2.007, 2.007, 1.419], [-2.007, 8.027, 2.838], [-6.02, 4.013, 2.838], [-6.02, 8.027, 2.838], [2.007, 8.027, 2.838], [-2.007, 4.013, 2.838], [0.0, 4.013, 4.257], [0.0, 8.027, 4.257], [-4.013, 4.013, 4.257], [-4.013, 8.027, 4.257], [0.0, 0.0, 4.257], [-0.053, 6.033, 5.676], [0.071, 10.047, 5.661], [-3.971, 6.012, 5.711], [-4.05, 10.022, 5.65], [0.027, 1.991, 5.738], [-1.994, 10.003, 6.959], [1.961, 6.021, 7.05], [-1.992, 1.977, 7.19], [-2.013, 5.958, 7.228], [-5.95, 5.988, 7.157], [1.245, 4.1, 8.391], [-1.815, 8.121, 8.484], [-6.064, 3.801, 8.535], [2.0, 7.938, 8.589], [-2.048, 3.928, 8.8], [-6.098, 6.022, 10.08], [3.932, 7.861, 10.133], [0.047, 8.072, 10.194], [-4.158, 3.345, 10.206], [-0.401, 5.363, 10.449], [-3.077, 8.56, 10.515], [-0.758, 2.408, 10.582], [2.307, 4.742, 10.576], [-3.432, 5.93, 10.572], [-2.588, 1.379, 12.348], [-4.159, 10.19, 12.4], [-1.684, 6.933, 12.449], [0.673, 3.77, 12.568], [-4.872, 4.56, 12.605], [0.349, 0.957, 12.576], [-1.379, 9.797, 12.598], [-4.577, 7.32, 12.657], [1.106, 6.577, 12.76], [-2.107, 4.162, 12.764], [2.719, 7.799, 14.675], [-2.92, 8.578, 14.672], [-0.118, 8.199, 14.674], [-6.547, 3.369, 14.673], [-0.916, 2.532, 14.702], [-3.729, 2.947, 14.703], [2.315, 4.967, 14.706], [-6.137, 6.165, 14.716], [-0.524, 5.368, 14.73], [-3.317, 5.779, 14.739], [-1.716, 6.969, 16.802], [-4.122, 10.188, 16.798], [-2.524, 1.35, 16.804], [-4.932, 4.565, 16.807], [0.688, 3.76, 16.802], [-4.521, 7.385, 16.927], [1.092, 6.571, 16.921], [-1.312, 9.774, 16.915], [0.284, 0.948, 16.927], [-2.12, 4.157, 16.936], [-0.113, 8.177, 18.932], [-6.536, 3.354, 18.937], [-0.919, 2.554, 18.936], [-3.326, 5.77, 18.94], [2.298, 4.963, 18.935], [-0.517, 5.366, 18.936], [-2.92, 8.578, 18.939], [2.693, 7.775, 18.933], [-3.726, 2.951, 18.938], [-6.133, 6.17, 18.941], [1.087, 6.563, 20.936], [-1.32, 9.782, 20.951], [0.291, 0.949, 20.938], [-2.127, 4.164, 20.947], [-4.524, 7.368, 20.957], [-1.717, 6.972, 21.084], [-4.128, 10.182, 21.079], [-2.518, 1.349, 21.077], [-4.932, 4.562, 21.086], [0.686, 3.756, 21.082], [-0.518, 5.359, 23.184], [-2.911, 8.589, 23.186], [2.692, 7.777, 23.168], [-3.726, 2.953, 23.199], [-6.148, 6.162, 23.178], [-0.119, 8.157, 23.185], [-6.538, 3.361, 23.2], [-0.926, 2.561, 23.168], [-3.304, 5.751, 23.201], [2.282, 4.988, 23.169]]}}], "notes_on_the_results": {"notes": ["the search could add or remove atoms at the chemical potentials given, as if from a reservoir, and the interface energy includes what that gained; had the two crystals been their only source, with pure elements left over, the same cells would give 1.24 J/m², or less if those elements reacted in turn"]}, "run_times": ["structure search with the learned potential PET-MAD, 2 runs (136 to 164 atoms): 948 to 1,266 s each on 16 vCPUs (AMD EPYC).", "r²SCAN relaxation in our DFT code, 2 runs (136 to 164 atoms): 184 to 397 s each on 16 vCPUs (AMD EPYC, Intel Xeon).", "r²SCAN single point in our DFT code (136 atoms): 806 s on 16 vCPUs (AMD EPYC).", "r²SCAN single point in our DFT code (164 atoms): 142 s on 60 vCPUs (AMD EPYC)."]}